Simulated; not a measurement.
{"layers_of": "NH2", "formula": "H2N", "series": "Only the coverage changes.", "face": "IrAl(110)", "about": "Part of a network of reactions for the thermal atomic layer deposition of IrAl on itself. The slab was cut from the crystal at rev-vdW-DF2's lattice (a = 3.006 Å), and is 6.5 Å thick, with its lowest 50% of atoms held and Al and Ir outermost. In rev-vdW-DF2 it had the lowest surface energy, by only 1 to 3%, of 8 endings of 5 low-index faces that aren't polar, each in its smallest cell, at chemical potentials midway between those of the film's equilibria with its two neighbouring solids. In rev-vdW-DF2's tests of this slab with Cl, CO and an adatom, a finer k-mesh than the energies' moved an energy of adsorption by up to 0.04 eV (2.2%), a wider cell (where the site was the same) by 0.02 eV (1.0%), and more held layers by 0.08 eV (4.1%), where the percentages are of those energies' mean size.", "method": "Plane-wave PAW DFT in our DFT code. rev-vdW-DF2 made the structures and vibrations, from starts that learned potentials proposed, and r²SCAN+rVV10, optB88-vdW and RPBE are single points on those structures. optB88-vdW is close kin to rev-vdW-DF2, so their agreement shows little. RPBE has no dispersion, so it binds large fragments too weakly, to the slab and to each other. A star marks what is adsorbed. Energies are electronic, with no zero-point energy unless they say so. PET-MAD ran with D3 dispersion. The slab is Al32Ir32, with its lowest 32 atoms held, in a cell of 1.02 nm² by 22.5 Å, with a dipole correction. Its k-mesh is 2×2 shifted for structures and 3×3 for energies, which are extrapolated from a Gaussian smearing of 0.2 eV. Each energy had a search for lower electronic states. rev-vdW-DF2's also tested for a magnet, and the other methods have spin only where it found one. Each layer is the lowest that was found with every copy whole and touching the slab, and with no atom of the slab over about 1.8 Å from its site. It has to repeat with the cell, so an order that doesn't fit is missed. Copies may not come within bonding distance, of about 1.25 single bonds, except by metal, Si or B atoms, or as bare P. Nothing here tests a layer against breaking up, or against a compound of the film.", "known_errors": ["Against 9 binding energies of H, O and small molecules on Ru, Rh and Ir, derived from measurements, the mean absolute error was 0.33 eV (29% of the mean size) in rev-vdW-DF2, 0.49 (43%) in r²SCAN+rVV10, 0.33 (29%) in optB88-vdW and 0.29 (25%) in RPBE. In rev-vdW-DF2, all of them were too strong. RPBE's error is mostly that of NH₃ and two alkanes, which it binds too weakly or not at all. In rev-vdW-DF2, 7 differences between them of over 0.2 eV (0.61 on average) were 25% off, and 100% had the right sign. So rev-vdW-DF2 missed our pass mark (0.2 eV and 25%, with differences under 50% off and 85% right in sign). Trends between faces are barely tested. No measured case had a halogen, a precursor or a large ligand, or was on Mo or a compound.", "Against the 7 densest layers seen in vacuum on Ru and Rh, the mean absolute error was 0.10 of a layer (17% of the mean size) in rev-vdW-DF2, 0.14 (23%) in r²SCAN+rVV10, 0.10 (17%) in optB88-vdW and 0.08 (14%) in RPBE. Ours end where one more molecule binds by under 30 kT, partly at assumed temperatures, and Cl's and Br's were 56% and 31% too dense in rev-vdW-DF2, though slow sticking may limit the measured ones. Against 2 measured falls of binding with coverage on Ru, the mean absolute error was 0.18 eV (41% of the mean size) in rev-vdW-DF2, 0.15 (34%) in r²SCAN+rVV10, 0.18 (40%) in optB88-vdW and 0.07 (16%) in RPBE. So rev-vdW-DF2 met our pass mark (20% in the layers, and 0.2 eV and 50% in the falls). No measured case was of a large ligand, or on Mo or a compound.", "For 42 random fragments and faces, a search twice as long from another seed differed by 0.010 eV a copy on average over 216 counts (4% of their mean change with coverage), and 0.24 at worst, where no atom of the slab had moved by over 0.8 Å. Where one had, it was 0.037 eV a copy on average over 69 counts (11% of their mean change with coverage), and 0.23 at worst.", "In 54 random cases with no spin in the narrower cells, VASP's r²SCAN+rVV10 gave the changes in a copy's mean energy with coverage within 0.011 eV of this program's on average (2.4% of their mean size), and 0.05 eV at worst."], "search": "At each count the learned potential PET-MAD began 64 to 96 relaxations, of ordered and random arrangements and of changes to the lowest. Another learned potential also ranked the lowest, with short anneals. DFT relaxed up to 4 of each count, and a lower one may exist.", "reaction": "NH3(g) → NH2* + 0.5 H2(g)", "how_to_read": "A further copy's energy is the mean for those added since the row before. Structures have z from the clean slab's highest atom. Distances between copies leave out H. Only the last listed copy vibrates, with everything else still, and it needn't be a typical one.", "clean_face_in_rev-vdW-DF2": {"sides_Å": [[10.41, 0.0], [-3.47, 9.82]], "repeats_of_its_smallest_cell": 8, "work_function_eV": 5.22, "highest_atoms_Å": "Al 6.94 6.14 -2.25; Al 1.74 6.14 -2.25; Al 5.21 3.68 -2.25; Al 8.68 1.23 -2.25; Al 0.00 3.68 -2.25; Al 3.47 1.23 -2.25; Al 3.47 8.59 -2.25; Al -1.74 8.59 -2.25; Ir 4.34 6.14 -2.33; Ir -0.87 6.14 -2.33; Ir 2.60 3.68 -2.33; Ir 6.08 1.23 -2.33; Ir 7.81 3.68 -2.33; Ir 0.87 1.23 -2.33; Ir 0.87 8.59 -2.33; Ir 6.08 8.59 -2.33; Al 5.21 7.36 0.00; Al 0.00 7.36 0.00; Al 3.47 4.91 0.00; Al 6.94 2.45 0.00; Al -1.73 4.91 0.00; Al 1.74 2.45 0.00; Al 5.21 0.00 0.00; Al 0.00 0.00 0.00; Ir 6.08 4.91 -0.25; Ir 0.87 4.91 -0.25; Ir 4.34 2.45 -0.24; Ir 7.81 0.00 -0.24; Ir -0.87 2.45 -0.24; Ir 2.60 0.00 -0.24; Ir 2.60 7.36 -0.25; Ir -2.60 7.36 -0.25"}, "layers": [{"copies": 1, "per_nm²": 1.0, "each_further_copy_eV": {"rev-vdW-DF2": -0.53, "r²SCAN+rVV10": -0.6, "optB88-vdW": -0.55, "RPBE": -0.02, "range": "0.58 eV, 136% of their mean size (0.07 eV without RPBE)", "signs": "too near zero to tell"}, "in_rev-vdW-DF2": {"copies_by_their_bonds": {"N to 1 Al and 1 Ir": 1}, "bonds_to_the_slab_Å": {"N–Al": "1.94", "N–Ir": "2.19"}, "mean_bader_charge_e": -0.59, "work_function_eV": 4.77, "largest_move_of_a_slab_atom_Å": 0.17, "the_last_copy's_wavenumbers_cm-1": "201 331 464 623 750 781 1518 3348 3436", "structure_Å": "N 2.19 4.85 1.54; H 2.06 5.67 2.13; H 2.07 4.02 2.12"}}, {"copies": 4, "per_nm²": 3.9, "each_further_copy_eV": {"rev-vdW-DF2": -0.51, "r²SCAN+rVV10": -0.64, "optB88-vdW": -0.53, "RPBE": 0.06, "range": "0.70 eV, 161% of their mean size (0.13 eV without RPBE)", "signs": "differ, but only by RPBE's"}, "mean_of_all_copies_eV": {"rev-vdW-DF2": -0.52, "r²SCAN+rVV10": -0.63, "optB88-vdW": -0.54, "RPBE": 0.04}, "in_rev-vdW-DF2": {"copies_by_their_bonds": {"N to 1 Al and 1 Ir": 4}, "bonds_to_the_slab_Å": {"N–Al": "1.94", "N–Ir": "2.20"}, "to_the_nearest_other_copy_Å": "3.01", "mean_bader_charge_e": -0.62, "work_function_eV": 3.84, "largest_move_of_a_slab_atom_Å": 0.2, "the_last_copy's_wavenumbers_cm-1": "261 345 454 641 770 794 1499 3332 3437", "structure_Å": "N 3.93 7.34 1.46; H 3.77 8.16 2.05; H 3.88 6.50 2.05; N 2.20 4.88 1.46; H 2.04 5.71 2.04; H 2.15 4.05 2.05; N 0.46 2.43 1.46; H 0.30 3.25 2.05; H 0.41 1.59 2.05; N 5.67 9.79 1.46; H 5.51 10.62 2.04; H 5.62 8.96 2.05"}}, {"copies": 6, "per_nm²": 5.9, "each_further_copy_eV": {"rev-vdW-DF2": -0.41, "r²SCAN+rVV10": -0.48, "optB88-vdW": -0.45, "RPBE": 0.08, "range": "0.56 eV, 158% of their mean size (0.07 eV without RPBE)", "signs": "differ, but only by RPBE's"}, "mean_of_all_copies_eV": {"rev-vdW-DF2": -0.48, "r²SCAN+rVV10": -0.58, "optB88-vdW": -0.51, "RPBE": 0.06}, "in_rev-vdW-DF2": {"copies_by_their_bonds": {"N to 1 Al and 1 Ir": 6}, "bonds_to_the_slab_Å": {"N–Al": "1.94", "N–Ir": "2.21 to 2.22"}, "to_the_nearest_other_copy_Å": "2.98 to 4.45", "mean_bader_charge_e": -0.63, "work_function_eV": 3.21, "largest_move_of_a_slab_atom_Å": 0.21, "the_last_copy's_wavenumbers_cm-1": "194 309 457 604 710 735 1501 3349 3446", "structure_Å": "N 3.90 7.36 1.48; H 3.72 8.19 2.05; H 3.84 6.52 2.07; N 2.17 4.88 1.48; H 2.01 5.70 2.07; H 2.10 4.03 2.05; N 0.43 2.45 1.48; H 0.25 3.28 2.05; H 0.37 1.61 2.07; N 5.64 9.79 1.48; H 5.48 10.61 2.07; H 5.56 8.94 2.05; N -0.46 8.64 1.57; H -1.30 8.50 2.14; H 0.27 9.07 2.14; N 6.48 3.73 1.57; H 5.65 3.59 2.14; H 7.21 4.16 2.15"}}, {"copies": 8, "per_nm²": 7.8, "each_further_copy_eV": {"rev-vdW-DF2": -0.42, "r²SCAN+rVV10": -0.52, "optB88-vdW": -0.45, "RPBE": 0.2, "range": "0.72 eV, 181% of their mean size (0.10 eV without RPBE)", "signs": "differ, but only by RPBE's"}, "mean_of_all_copies_eV": {"rev-vdW-DF2": -0.47, "r²SCAN+rVV10": -0.57, "optB88-vdW": -0.49, "RPBE": 0.09}, "in_rev-vdW-DF2": {"copies_by_their_bonds": {"N to 1 Al and 1 Ir": 8}, "bonds_to_the_slab_Å": {"N–Al": "1.94", "N–Ir": "2.22"}, "to_the_nearest_other_copy_Å": "3.01", "mean_bader_charge_e": -0.63, "work_function_eV": 2.93, "largest_move_of_a_slab_atom_Å": 0.21, "the_last_copy's_wavenumbers_cm-1": "255 332 447 640 739 781 1486 3337 3443", "structure_Å": "N 1.28 3.70 1.49; H 0.44 3.60 2.06; H 2.04 4.07 2.07; N -0.45 1.25 1.49; H -1.30 1.15 2.06; H 0.31 1.61 2.07; N 4.75 8.61 1.49; H 3.91 8.51 2.06; H 5.52 8.97 2.07; N 3.02 6.16 1.49; H 2.18 6.06 2.06; H 3.78 6.52 2.07; N 5.62 2.47 1.49; H 5.53 1.63 2.07; H 5.43 3.29 2.06; N 0.41 9.83 1.49; H 0.32 8.99 2.07; H 0.22 10.66 2.06; N -1.33 7.38 1.49; H -1.42 6.54 2.07; H -1.51 8.20 2.06; N 7.35 4.92 1.49; H 7.26 4.08 2.07; H 7.16 5.75 2.06"}}, {"copies": 9, "per_nm²": 8.8, "each_further_copy_eV": {"rev-vdW-DF2": 0.74, "r²SCAN+rVV10": 0.9, "optB88-vdW": 0.58, "RPBE": 1.26, "range": "0.68 eV, 78% of their mean size (0.32 eV without RPBE)", "signs": "agree"}, "mean_of_all_copies_eV": {"rev-vdW-DF2": -0.33, "r²SCAN+rVV10": -0.4, "optB88-vdW": -0.37, "RPBE": 0.22}, "in_rev-vdW-DF2": {"copies_by_their_bonds": {"N to 1 Al and 1 Ir": 8, "N to 1 Al": 1}, "bonds_to_the_slab_Å": {"N–Al": "1.91 to 2.00", "N–Ir": "2.16 to 2.24"}, "to_the_nearest_other_copy_Å": "2.77 to 2.99", "mean_bader_charge_e": -0.64, "work_function_eV": 3.15, "largest_move_of_a_slab_atom_Å": 0.48, "the_last_copy_is_bonded": "N to 1 Al", "the_last_copy's_wavenumbers_cm-1": "176 217 376 461 477 622 1502 3372 3457", "structure_Å": "N 0.39 9.91 1.51; H 0.13 9.12 2.13; H 0.20 10.79 1.99; N 7.37 4.90 1.52; H 7.26 4.07 2.10; H 7.28 5.74 2.11; N 4.71 8.59 1.46; H 3.81 8.43 1.92; H 5.34 9.03 2.13; N 1.33 3.69 1.48; H 0.48 3.66 2.06; H 2.10 4.06 2.04; N 9.90 1.38 1.56; H 9.05 1.25 2.10; H 10.62 1.78 2.17; N 3.02 6.14 1.47; H 2.17 6.04 2.04; H 3.79 6.49 2.06; N 5.64 2.47 1.48; H 5.53 1.63 2.06; H 5.45 3.30 2.04; N -2.95 8.35 1.59; H -3.62 7.83 2.16; H -2.07 8.42 2.12; N -0.12 7.25 2.36; H -0.75 6.56 2.79; H 0.74 7.27 2.92"}}, {"copies": 10, "per_nm²": 9.8, "each_further_copy_eV": {"rev-vdW-DF2": 0.79, "r²SCAN+rVV10": 0.78, "optB88-vdW": 0.75, "RPBE": 1.43, "range": "0.68 eV, 73% of their mean size (0.04 eV without RPBE)", "signs": "agree"}, "mean_of_all_copies_eV": {"rev-vdW-DF2": -0.22, "r²SCAN+rVV10": -0.28, "optB88-vdW": -0.26, "RPBE": 0.34}, "in_rev-vdW-DF2": {"copies_by_their_bonds": {"N to 1 Al and 1 Ir": 9, "N to 1 Al": 1}, "bonds_to_the_slab_Å": {"N–Al": "1.91 to 2.04", "N–Ir": "2.16 to 2.25"}, "to_the_nearest_other_copy_Å": "2.72 to 3.47", "mean_bader_charge_e": -0.64, "work_function_eV": 2.95, "largest_move_of_a_slab_atom_Å": 0.51, "the_last_copy_is_bonded": "N to 1 Al and 1 Ir", "the_last_copy's_wavenumbers_cm-1": "291 315 452 688 754 874 1506 3172 3418", "structure_Å": "N -2.26 6.26 1.56; H -3.12 6.13 2.09; H -1.54 6.64 2.18; N 1.70 1.37 1.46; H 2.43 1.46 2.18; H 0.85 1.05 1.92; N 5.11 7.27 2.39; H 5.94 7.32 2.98; H 4.45 6.63 2.84; N -0.41 8.52 1.45; H 0.27 8.92 2.11; H -1.31 8.43 1.92; N 2.30 8.33 1.61; H 1.67 7.75 2.18; H 3.19 8.41 2.11; N -1.15 3.42 1.64; H -1.81 2.94 2.26; H -0.26 3.53 2.11; N 6.50 3.70 1.47; H 5.60 3.61 1.93; H 7.15 4.15 2.11; N 2.15 4.81 1.57; H 1.99 5.62 2.17; H 2.03 3.96 2.13; N 4.84 1.37 1.53; H 5.63 1.73 2.07; H 4.09 1.18 2.20; N 5.70 9.93 1.48; H 5.58 10.83 1.95; H 5.44 9.16 2.12"}}, {"copies": 12, "per_nm²": 11.7, "mean_of_all_copies_eV": {"rev-vdW-DF2": -0.1, "r²SCAN+rVV10": -0.18, "optB88-vdW": -0.14, "RPBE": 0.48}, "in_rev-vdW-DF2": {"copies_by_their_bonds": {"N to 1 Al and 1 Ir": 9, "N to 1 Ir": 2, "N to 2 Al": 1}, "bonds_to_the_slab_Å": {"N–Al": "1.92 to 2.12", "N–Ir": "2.13 to 2.24"}, "to_the_nearest_other_copy_Å": "2.59 to 3.00", "mean_bader_charge_e": -0.61, "work_function_eV": 2.77, "largest_move_of_a_slab_atom_Å": 1.64, "the_last_copy_is_bonded": "N to 1 Al and 1 Ir", "the_last_copy's_wavenumbers_cm-1": "293 344 459 654 709 893 1518 3227 3389", "structure_Å": "N 3.73 3.73 1.46; H 3.08 3.18 2.03; H 4.59 3.74 2.02; N 7.72 0.25 1.93; H 8.56 -0.12 2.38; H 6.93 -0.22 2.38; N 6.84 3.61 1.36; H 6.17 3.39 2.10; H 7.77 3.67 1.83; N -0.22 8.55 1.43; H 0.56 8.99 1.93; H -0.98 8.44 2.10; N 2.43 7.31 1.95; H 1.48 7.47 2.28; H 3.04 8.03 2.34; N 1.84 1.37 1.42; H 2.56 1.31 2.15; H 0.94 1.15 1.86; N 1.32 4.85 1.93; H 0.64 5.41 2.45; H 1.18 3.89 2.23; N 4.85 6.38 1.99; H 5.64 5.75 2.13; H 4.76 6.95 2.85; N 7.04 8.68 1.47; H 6.25 8.27 1.97; H 7.80 8.78 2.15; N -1.06 2.71 1.88; H -1.60 1.89 2.21; H -0.18 2.73 2.41; N -1.97 6.05 1.43; H -2.75 5.86 2.06; H -1.18 6.39 1.99; N 1.61 10.96 1.42; H 2.49 11.19 1.90; H 0.86 10.97 2.12"}}, {"copies": 14, "per_nm²": 13.7, "mean_of_all_copies_eV": {"rev-vdW-DF2": 0.05, "r²SCAN+rVV10": -0.01, "optB88-vdW": -0.01, "RPBE": 0.63}, "in_rev-vdW-DF2": {"copies_by_their_bonds": {"N to 1 Al and 1 Ir": 11, "N to 1 Al": 3}, "bonds_to_the_slab_Å": {"N–Al": "1.90 to 2.05", "N–Ir": "2.08 to 2.34"}, "to_the_nearest_other_copy_Å": "2.54 to 2.94", "mean_bader_charge_e": -0.65, "work_function_eV": 2.99, "largest_move_of_a_slab_atom_Å": 1.55, "the_last_copy_is_bonded": "N to 1 Al and 1 Ir", "the_last_copy's_wavenumbers_cm-1": "244 309 471 685 774 874 1517 3260 3348", "structure_Å": "N 9.96 1.29 1.42; H 9.06 0.98 1.78; H 10.36 1.91 2.14; N 1.07 3.29 3.10; H 0.95 4.23 3.50; H 1.44 2.71 3.86; N 6.97 3.54 1.38; H 6.20 3.46 2.05; H 7.81 3.89 1.86; N 7.07 0.65 1.69; H 7.36 1.60 1.95; H 7.41 0.00 2.43; N 5.70 5.93 1.53; H 6.61 5.90 1.99; H 5.10 5.41 2.16; N 2.11 1.12 1.55; H 2.91 1.02 2.19; H 1.32 0.70 2.04; N 3.10 5.87 1.41; H 2.16 5.67 1.77; H 3.62 6.31 2.18; N -0.43 8.24 1.42; H -1.40 8.06 1.70; H 0.06 8.65 2.22; N 7.15 8.06 1.85; H 7.38 9.01 2.13; H 7.44 7.45 2.63; N 3.81 3.10 1.77; H 4.15 4.02 2.04; H 4.10 2.42 2.52; N 2.10 8.35 1.49; H 2.96 8.38 2.05; H 1.47 7.78 2.05; N 4.59 8.15 3.11; H 3.84 7.72 3.65; H 5.34 8.36 3.77; N 4.60 0.71 3.15; H 3.86 0.26 3.70; H 5.40 0.78 3.77; N -0.62 5.03 1.43; H -0.48 4.25 2.09; H -0.53 5.92 1.94"}}, {"copies": 16, "per_nm²": 15.6, "mean_of_all_copies_eV": {"rev-vdW-DF2": 0.17, "r²SCAN+rVV10": 0.11, "optB88-vdW": 0.11, "RPBE": 0.77}, "in_rev-vdW-DF2": {"copies_by_their_bonds": {"N to 1 Al and 1 Ir": 12, "N to 1 Al": 4}, "bonds_to_the_slab_Å": {"N–Al": "1.92 to 1.98", "N–Ir": "2.09 to 2.24"}, "to_the_nearest_other_copy_Å": "2.52 to 2.85", "mean_bader_charge_e": -0.65, "work_function_eV": 3.06, "largest_move_of_a_slab_atom_Å": 1.37, "the_last_copy_is_bonded": "N to 1 Al and 1 Ir", "the_last_copy's_wavenumbers_cm-1": "383 422 469 701 868 906 1518 3305 3395", "structure_Å": "N 5.61 5.96 1.49; H 6.47 5.99 2.03; H 4.99 5.41 2.08; N 2.14 8.41 1.49; H 3.00 8.45 2.03; H 1.52 7.87 2.08; N 2.14 1.05 1.49; H 3.00 1.08 2.03; H 1.52 0.51 2.08; N 9.08 3.50 1.49; H 9.94 3.54 2.03; H 8.46 2.96 2.08; N 3.63 3.14 1.69; H 3.84 4.11 1.95; H 3.98 2.51 2.45; N 0.16 5.59 1.69; H 0.37 6.56 1.95; H 0.51 4.97 2.45; N 7.10 8.05 1.69; H 7.31 9.02 1.95; H 7.45 7.42 2.45; N 7.10 0.68 1.69; H 7.31 1.65 1.95; H 7.45 0.06 2.45; N 8.09 5.74 3.09; H 7.33 5.37 3.66; H 8.90 5.81 3.71; N 4.62 8.20 3.09; H 3.86 7.83 3.66; H 5.43 8.26 3.71; N 4.62 0.83 3.09; H 3.86 0.47 3.66; H 5.43 0.89 3.71; N 1.15 3.29 3.09; H 0.39 2.92 3.66; H 1.96 3.35 3.71; N 3.09 5.93 1.40; H 2.15 5.72 1.74; H 3.59 6.39 2.16; N -0.38 8.38 1.40; H -1.32 8.17 1.74; H 0.12 8.84 2.16; N 10.03 1.02 1.40; H 9.09 0.81 1.74; H 10.53 1.48 2.16; N 6.56 3.47 1.40; H 5.62 3.26 1.74; H 7.06 3.93 2.16"}}], "denser_layers": "With 17 copies PET-MAD's relaxations left no such layer: two copies came within bonding distance (32 starts). DFT didn't try that count. So the last row is where the search ended, and a real layer may saturate before or after it.", "unevenness": "In rev-vdW-DF2 these counts lie above patches of a thinner and a denser layer: 10 (0.28 eV a cell). Either the copies gather into islands, or the denser layer rebuilds the face, or the cell or the search missed a lower arrangement.", "whether_the_methods_agree_on_further_copies": {"margin_eV": 0.05, "on_each_member's_sign": {"agree": 2, "disagree": 3, "too_close_to_tell": 1}, "on_each_pair's_order": {"agree": 11, "disagree": 1, "too_close_to_tell": 3}}, "doubts": ["Some of these results are doubtful; see the notes after them."], "notes_on_the_results": {"doubts": ["With 12, 14, 16 in the cell, atoms of the slab move by up to 1.6 Å, which the listed structures don't show. So those energies include a lifting of atoms or a rebuilding of the face, which wasn't searched for itself. They can lie several eV a cell above the lowest, so no further copy's energy is listed between such a row and the next."]}, "run_times": ["a search for a fragment's layers with the learned potential PET-MAD (124 atoms): 3,506 s on 16 vCPUs (AMD EPYC).", "anneals by molecular dynamics, and relaxations with a learned potential, and not DFT, 9 runs (67 to 112 atoms): 80 to 145 s each on one shared H100.", "relaxations with a learned potential, and not DFT, 9 runs (67 to 112 atoms): 1 to 3 s each on one shared H100.", "rev-vdW-DF2 relaxation of a slab in our DFT code, 33 runs (64 to 112 atoms): 18 to 157 s each on 16 vCPUs (AMD EPYC).", "rev-vdW-DF2 single point on a slab in our DFT code, with a search for lower electronic states, 11 runs (64 to 112 atoms): 18 to 273 s each on 16 vCPUs (AMD EPYC).", "r²SCAN+rVV10 single point on a slab in our DFT code, with a search for lower electronic states, 10 runs (64 to 112 atoms): 67 to 154 s each on 16 vCPUs (AMD EPYC).", "optB88-vdW single point on a slab in our DFT code, with a search for lower electronic states, 10 runs (64 to 112 atoms): 24 to 51 s each on 16 vCPUs (AMD EPYC, Intel Xeon).", "RPBE single point on a slab in our DFT code, with a search for lower electronic states, 10 runs (64 to 112 atoms): 18 to 40 s each on 16 vCPUs (AMD EPYC, Intel Xeon).", "rev-vdW-DF2 force constants of an adsorbate by finite differences in our DFT code, 9 runs (67 to 112 atoms): 184 to 281 s each on 16 vCPUs (AMD EPYC)."]}